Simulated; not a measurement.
{"formula": "Y3ScO6", "space_group": "Cmc2_1", "property": "point defect", "of": {"defect": "Mg on Y's site", "site": ["Y", "8b", 0.1998, 0.3874, 0.053]}, "method": {"name": "r²SCAN supercell at one k-point, searched from several starting structures in PBEsol, corrected for its size, and set against HSE06's band edges", "program": "VASP 6.6.1, with our DFT code for the band edges and the permittivity, and pydefect 0.10.1 for the correction", "known_error": "Twenty-four acceptors' levels were 0.26 eV from measured ones on average, and mostly too deep, and localised holes were up to 0.8 eV too deep; formation energies were 0.5 eV off for Schottky and Frenkel pairs, nearly all in halides, and a like calculation of neutral oxygen vacancies was 0.8 eV off."}, "notes": ["This Mg has no valence electron left to give once the defect's charge is −1, so at +1 the further holes are on the host's atoms. Only the nearest neighbours are listed, so longer bonds may be left out. HSE06 often makes so wide a gap too narrow, by a few tenths of an eV or, in the widest, by over 2 eV, so levels may lie further from one edge or both than is given, and one just inside the true gap may be missed. The edges' error also passes into the formation energies of charged states, and of those with a shallow or localised carrier.", "The remaining notes are on the crystal's structure and ground state.", "The gap in r²SCAN is typically 20 to 30% too narrow, by our tests."], "caution": "Some of these results are doubtful; see the notes after them.", "structure": {"cell": {"a": 8.909, "b": 10.938, "c": 5.533}, "sites": [["Y", "4a", 0, 0.1028, 0], ["Y", "8b", 0.1998, 0.3874, 0.053], ["Sc", "4a", 0, 0.3388, 0.57], ["O", "4a", 0, 0.2775, 0.2254], ["O", "4a", 0, 0.4825, 0.8346], ["O", "8b", 0.1557, 0.2477, 0.7494], ["O", "8b", 0.1608, 0.0147, 0.2743]], "relaxed_in": "r²SCAN", "starting_structure": "a calculated one from the Alexandria database"}, "values": {"host_band_gap_eV": 5.39, "stable_charges": [1, 0, -1], "transition_levels": [{"charges": "+1/0", "above_valence_band_eV": null, "below_conduction_band_eV": null}, {"charges": "0/-1", "above_valence_band_eV": 1.23, "below_conduction_band_eV": 4.17, "kind": "hole localised at the defect"}], "formation_energy_with_fermi_level_at_valence_band_top_eV": {"+1": 1.38, "0": 1.91, "-1": 3.14}, "formation_energy_with_fermi_level_in_mid_gap_eV": 0.44, "growth_for_these_energies": {"favours_the_defect": "most", "chemical_potentials_from_elements_at_0_K_eV": {"Mg": -4.85, "Y": -8.03}, "in_equilibrium_with": ["the phases into which the crystal would decompose, in its place", "O₂ gas at 1000 K and 1 bar", "solid Y₂O₃ from the Materials Project", "solid MgO from the Materials Project"]}, "unpaired_electrons": {"+1": 0, "0": 1, "-1": 0}, "capture_of_a_carrier": {"charge_before": 0, "captures": "electron", "zero_phonon_line_eV": 4.17, "relaxation_energy_eV": 1.39, "mean_phonon_energy_meV": 54, "huang_rhys_factor": 25.7, "classical_barrier_to_nonradiative_capture_eV": 1.39, "emission_peak_if_radiative_eV": 2.78, "emission_width_at_300_K_eV": 0.73}}, "ground_state": {"method": "r²SCAN", "program": "our DFT code", "energy_above_hull_meV_per_atom": 66, "magnetic_order": "none"}, "notes_on_the_results": {"notes": ["Charges from +3 to −1 were calculated, in a supercell of 80 atoms whose images lie 10.5 Å apart. There, at one mean-value k-point, away from Γ, VASP relaxed 16 defect structures with PBEsol, and then, with r²SCAN, the best at each charge that the defect held. A relaxation stops, often at its first step in the second functional, once it is predicted to gain under 4 meV more in the first or 8 meV in the second, and that gain is counted. One that runs out of steps may have up to 50 meV left. The size correction (after Kumagai and Oba) uses a static permittivity of 14.4 to 17.9 by axis. Of two sites it is on the one that is lowest at a charge of −1, by 0.55 eV in PBEsol. Its other charges were started only there, and on another site its levels may differ.", "Aligned by the mean electrostatic potential, HSE06's valence-band top lies 0.73 eV below r²SCAN's, and its conduction-band bottom 0.36 eV above r²SCAN's, whose gap is 4.30 eV with the supercell's settings. Unless it is said below, a deep level stays put while those edges move, so its depth changes by that edge's shift.", "The level (+1/0) isn't settled, since if the localised hole comes out too deep, it comes out too near the valence band. The crossing (+1/−1) doesn't depend on that, and lies 0.88 eV above the valence-band top. At the level (0/−1) the hole is localised on a pair of O that were 2.75 Å apart. Its energy is taken from the orbital that it empties, in the distorted cell with that orbital filled, since r²SCAN would spread it out, and moves with the valence-band top from r²SCAN to HSE06.", "At a charge of −1, it has 5 O at 2.06 to 2.38 Å, where Y had 6 O at 2.23 to 2.39 Å (of which 1 O is now 2.64 Å away), and lies 0.3 Å off the site. At a charge of +1, it has 6 O at 1.99 to 2.41 Å, where Y had 6 O at 2.23 to 2.39 Å, and lies 0.4 Å off the site, and one O atom has moved 1.5 Å off its site, and two O have formed a bond of 1.51 Å. At a charge of 0 the defect has the localised hole. It is shared by two O, which close from 2.75 to 2.40 Å and hold 42% and 37% of its orbital.", "These energies put the crystal 61 meV per atom above its competing phases of other formulas, so it is taken as level with them, which narrows the chemical potentials' range or fixes them.", "At a charge of 0 the defect can capture an electron from the conduction-band bottom, which frees 4.17 eV. The atoms then move, by 2.6 amu^½ Å in mass-weighted distance, and give 1.39 eV to phonons, so the emission peaks at 2.78 eV. Of that relaxation, 0.35 eV is the correction for the cell's size, mostly for the ions' polarisation beyond it. The motion and its forces are only those within the cell. By the forces that set off that motion, the phonons' mean energy is 54 meV, and so the Huang–Rhys factor is 26. That makes the band 0.64 eV wide at half its height in the cold, and 0.73 eV at 300 K. The two states' parabolas cross 1.4 eV up, which is the classical barrier to capture without light. Any error in HSE06's gap passes into these energies. Stiff modes rule the phonons' mean energy, so the Huang–Rhys factor is a lower bound. The electron is taken from its band's edge, though by this method it first traps itself in this crystal, by 0.38 eV, which would lower the zero-phonon line by as much. In our tests in GaN, this method's emission peaks were 0.15 to 0.9 eV too low.", "By this method a hole also traps itself in the perfect crystal, by 0.55 eV, so no more than the rest of its depth binds it to the defect.", "These numbers aren't settled, and are only for information. Counted from the valence-band top, the runs put the level (+1/0) at 0.53 eV.", "O₂ is taken as no richer than at 1000 K and 1 bar, and all else is at 0 K. With the Fermi level less than 2.26 eV below the conduction-band bottom its energy is below zero, so it would form until it had pushed the Fermi level back. No growth is in equilibrium with so unstable a crystal. Its own atoms' chemical potentials are on average 0.06 eV higher than those that are used, and one element's may be many times that, which would shift the formation energies, but not the levels.", "The remaining notes are on the crystal's structure and ground state.", "The crystal lies 66 meV per atom above another structure of this formula, one built by analogy with a form of Ho₃ScO₆, in space group R-3."]}, "run_times": {"this_property": ["Our DFT code, r²SCAN single point (20 atoms, 36 k-points): 12 s on 4 vCPUs (AMD EPYC).", "Our DFT code, HSE06 single point with band energies (20 atoms, 36 k-points, bands at 3 k-points): 87 s on 16 vCPUs (AMD EPYC).", "Our DFT code, r²SCAN single point with band energies (20 atoms, 64 k-points, bands at 4 k-points): 14 s on 4 vCPUs (AMD EPYC).", "Our DFT code, r²SCAN DFPT Γ-point phonons, permittivity and Born charges with their ground state (20 atoms, 36 k-points, further k-points of its own for the field's response): 52 s on 16 vCPUs (AMD EPYC).", "pydefect, finite-size charge corrections, 26 runs: 2 to 4 s each on 4 vCPUs, summing to 64 s.", "Its runs, timed or not, include those on the perfect crystal, and any on an element, but not those behind its hull of competing phases."]}}